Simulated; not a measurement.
{"material": "amorphous SiO₂/largely crystalline HfO₂ with an oxide layer of 50% Ba and 50% Pa", "family": "dipole layers between amorphous silica and largely crystalline hafnia", "design": {"dopant": "Ba", "codopant": "Pa", "share": 50}, "added_cations_1e14_per_cm2": {"Ba": 3.63, "Pa": 3.63}, "method": "Learned potentials made this structure. NEP89 quenched the two films, and PET-MAD relaxed them, and then, with every mass set to 25 u, melted the middle of the stack at 5000 K, held it at 3200 K for 4.5 ps, cooled it to 1400 K in 9 ps and then to 100 K, and relaxed it. r²SCAN at 500 eV (PAW, Γ point, dipole correction) then relaxed it for up to 12 steps, towards 0.12 eV/Å. Atoms tagged 0 stayed where the potentials put them, and those tagged 2 moved as one body. The undoped stacks' and crystalline oxides' values were calculated beforehand in the DFT code, with the same PAW files. A threshold shift is the vacuum step of a blank, which is the same stack with a layer of HfO₂, less this stack's.", "check_against_measurements": "This method missed its check: for six elements, differences between mean shifts were 0.32 V off, where 0.25 was allowed and predicting no change gives 0.44. That supports a large change's direction, and not its size. The other quantities are unchecked. No measured shift was compared for Ba. No measured shift was compared for Pa.", "limits": "There is no silicon channel, gate metal or fixed charge, and the layer was put at the interface by hand. The potentials have no explicit long-range electrostatics. PET-MAD's energies favour large dipoles more than r²SCAN's do, so it probably exaggerates differences between layers. The slab's free faces can set its gap. The melt's height is fixed by an assumed volume for each oxide, which the added thickness mostly repeats.", "note": "This is one small glass. Its step scatters from glass to glass by 0.6 to 1.2 V, depending on the layer, so only the mean of many is a prediction. A state's shares are as the DFT code divides it among the atoms, and another division would give other shares.", "zero_of_the_shifts": "The blank only adds HfO₂ to HfO₂, which should shift nothing, yet its vacuum step lies 0.26 ± 0.05 V from that of the stack with no layer, for an unknown cause. So the zero of these shifts is unsure by about that much, and those from the blank were mostly more negative than the measured ones.", "threshold_shift_of_all_cells_V": {"mean": -0.665, "standard_error": 0.073, "cells": 128, "mean_from_the_stack_with_no_layer": -0.401}, "r2SCAN": {"vacuum_step_hafnia_less_silica_eV": -0.341, "slab_gap_eV": 2.881, "highest_filled_state_shares": {"O": 0.84, "Si": 0.0, "Hf": 0.02, "Ba": 0.01, "Pa": 0.13}, "lowest_empty_state_shares": {"O": 0.11, "Si": 0.0, "Hf": 0.0, "Ba": 0.0, "Pa": 0.88}, "threshold_shift_V": -1.304, "largest_force_left_eV_per_angstrom": 0.065, "dopants": {"Ba": {"effective_coordination_number": 5.67, "oxygen_bond_angstrom": 2.692, "share_of_its_oxygens_on_Si": 0.65, "share_of_its_oxygens_on_Hf": 0.35}, "Pa": {"effective_coordination_number": 5.36, "oxygen_bond_angstrom": 2.173, "share_of_its_oxygens_on_Si": 0.24, "share_of_its_oxygens_on_Hf": 0.71}}, "Si_O_Si_bridges": 45, "oxygens_on_one_Si": 7, "O_O_bonds": 0}, "structure_from_the_learned_potentials": {"cell_angstrom": [10.5, 10.5, 30.0], "elements": "O O O O O O Si Si Si O O O Si O Si Si Si Si O O O O O Si O O O Si O O Si O O O Si O O O Si O O Si O O O O O Si Si O Si O O O O O Si O O Si O Si O Si Si Si O O Si O O O O Hf Hf O Hf Hf O O Hf O O O Hf O O O O O O O Hf O Hf O O O O O Hf Hf O O O Hf Hf Hf O Hf O Hf O O O Hf O Hf O O O O O Hf O O O O O Hf O O Hf O Hf O O O Hf O O Hf Hf O O O O O O Ba O O O Ba Pa O O O Pa Pa Ba O O O Ba Pa", "tags": "1100110000001101000110000111010110110110110000010000101110000101010101111222211212222121212221212122212221121111211212122121111222121111111122121111111111111111111111", "positions_angstrom": [[0.581, 3.36, 18.237], [3.024, 6.213, 10.986], [2.245, 6.961, 6.182], [9.739, 0.756, 5.396], [7.351, 9.999, 12.909], [5.991, 0.122, 10.838], [4.377, 3.445, 6.964], [8.325, 4.834, 6.744], [2.793, 5.748, 7.111], [3.972, 4.904, 6.332], [1.731, 2.239, 9.034], [9.006, 8.667, 5.724], [2.689, 2.772, 12.924], [3.994, 3.494, 13.614], [6.05, 4.673, 8.972], [5.585, 3.137, 13.676], [5.438, 9.182, 6.8], [8.047, 7.608, 6.521], [8.058, 1.578, 7.167], [3.031, 2.633, 11.328], [4.525, 8.22, 10.451], [2.16, 9.079, 7.933], [0.265, 2.458, 6.972], [9.608, 6.411, 8.755], [4.755, 3.789, 8.524], [7.006, 3.864, 10.001], [1.924, 8.562, 11.985], [0.78, 9.696, 11.58], [3.973, 8.956, 6.125], [7.777, 1.959, 11.739], [6.451, 1.424, 7.044], [6.342, 3.989, 12.525], [2.212, 6.353, 13.488], [10.213, 9.863, 7.603], [9.48, 5.94, 12.006], [3.331, 1.972, 16.2], [1.187, 9.284, 5.525], [5.513, 5.993, 9.722], [1.126, 5.223, 13.957], [9.506, 5.06, 7.857], [9.037, 6.239, 10.258], [1.958, 6.929, 11.968], [5.422, 9.258, 8.443], [1.712, 4.614, 7.582], [3.032, 2.526, 6.85], [6.487, 8.022, 6.394], [5.645, 2.652, 6.332], [4.05, 6.838, 9.876], [9.346, 2.083, 6.306], [3.34, 6.514, 8.423], [2.411, 8.58, 6.397], [6.914, 4.845, 7.591], [6.096, 3.528, 15.127], [8.411, 7.38, 8.13], [0.242, 9.292, 10.072], [1.475, 0.618, 11.164], [2.474, 1.517, 10.283], [0.404, 7.352, 8.526], [8.251, 6.157, 5.807], [1.647, 2.975, 7.605], [6.047, 0.08, 6.241], [6.723, 0.771, 12.169], [5.942, 1.275, 8.577], [7.532, 3.583, 11.501], [10.173, 9.781, 5.982], [5.164, 0.113, 9.416], [8.738, 3.546, 5.822], [3.654, 0.576, 9.677], [0.667, 8.96, 8.547], [8.875, 4.371, 11.88], [10.196, 9.847, 12.75], [1.443, 3.807, 13.195], [1.668, 1.799, 20.052], [2.145, 4.367, 23.072], [9.142, 4.361, 23.078], [0.394, 0.226, 22.78], [0.399, 6.95, 24.173], [7.464, 8.689, 20.088], [5.61, 9.461, 20.922], [7.397, 5.476, 22.793], [7.437, 1.936, 20.42], [7.397, 0.227, 22.787], [5.648, 5.807, 24.604], [0.378, 2.947, 22.589], [3.895, 1.698, 24.173], [9.024, 4.332, 20.953], [2.144, 0.558, 24.59], [3.591, 3.398, 18.553], [5.642, 2.995, 24.558], [2.121, 9.858, 21.017], [2.154, 8.25, 24.536], [3.913, 8.2, 22.585], [0.39, 1.699, 24.172], [6.095, 5.167, 17.346], [3.904, 6.953, 24.173], [8.532, 5.344, 18.135], [9.149, 8.248, 24.55], [10.076, 5.568, 13.676], [2.15, 5.811, 24.596], [2.137, 2.997, 24.539], [5.649, 9.612, 23.069], [0.322, 0.318, 20.5], [9.145, 0.552, 24.598], [3.898, 0.227, 22.778], [5.654, 8.249, 24.548], [7.544, 5.329, 19.914], [7.238, 3.575, 16.91], [5.648, 4.362, 23.081], [5.733, 4.504, 20.887], [3.526, 8.543, 17.849], [8.064, 8.572, 18.122], [0.252, 9.348, 16.787], [5.64, 0.552, 24.596], [6.919, 1.614, 16.838], [2.235, 4.188, 20.999], [7.393, 1.699, 24.18], [5.111, 1.732, 20.521], [9.144, 9.612, 23.071], [10.281, 7.979, 15.228], [9.152, 5.805, 24.602], [3.903, 2.948, 22.592], [0.13, 7.387, 17.696], [3.901, 5.474, 22.788], [7.168, 10.219, 17.221], [2.466, 7.708, 19.292], [9.485, 1.838, 20.408], [8.954, 3.866, 15.922], [9.136, 2.996, 24.556], [7.391, 2.945, 22.595], [2.147, 9.616, 23.065], [9.229, 9.557, 20.968], [0.395, 5.473, 22.787], [4.021, 0.042, 20.48], [8.953, 10.109, 15.914], [0.381, 3.586, 20.221], [2.24, 9.075, 16.459], [7.958, 6.75, 15.814], [0.737, 0.818, 16.492], [4.057, 3.51, 20.437], [5.524, 9.165, 17.926], [0.393, 8.198, 22.587], [7.401, 6.952, 24.18], [6.448, 7.204, 17.263], [7.403, 8.197, 22.59], [4.471, 7.17, 16.755], [0.516, 6.353, 11.549], [8.805, 7.034, 20.352], [1.248, 5.034, 15.565], [6.434, 6.994, 19.39], [3.79, 10.352, 14.72], [2.257, 1.412, 13.611], [5.683, 1.527, 13.213], [3.407, 0.042, 18.615], [3.852, 4.737, 16.194], [8.48, 8.576, 14.344], [7.378, 0.271, 19.359], [6.653, 8.962, 15.601], [0.343, 9.777, 18.812], [9.801, 5.756, 16.492], [2.134, 1.882, 17.764], [10.172, 1.763, 14.283], [8.458, 7.123, 12.604], [7.29, 3.286, 19.056], [0.557, 5.578, 19.724], [7.08, 8.078, 10.566], [0.428, 7.502, 19.902]]}, "structure_after_r2SCAN": {"cell_angstrom": [10.5, 10.5, 30.0], "elements": "O O O O O O Si Si Si O O O Si O Si Si Si Si O O O O O Si O O O Si O O Si O O O Si O O O Si O O Si O O O O O Si Si O Si O O O O O Si O O Si O Si O Si Si Si O O Si O O O O Hf Hf O Hf Hf O O Hf O O O Hf O O O O O O O Hf O Hf O O O O O Hf Hf O O O Hf Hf Hf O Hf O Hf O O O Hf O Hf O O O O O Hf O O O O O Hf O O Hf O Hf O O O Hf O O Hf Hf O O O O O O Ba O O O Ba Pa O O O Pa Pa Ba O O O Ba Pa", "tags": "1100110000001101000110000111010110110110110000010000101110000101010101111222211212222121212221212122212221121111211212122121111222121111111122121111111111111111111111", "positions_angstrom": [[1.366, 2.734, 17.935], [3.1, 6.145, 10.933], [2.245, 6.961, 6.182], [9.739, 0.756, 5.396], [7.577, 9.883, 12.617], [5.952, 0.089, 10.811], [4.377, 3.445, 6.964], [8.325, 4.834, 6.744], [2.793, 5.748, 7.111], [3.972, 4.904, 6.332], [1.731, 2.239, 9.034], [9.006, 8.667, 5.724], [2.942, 2.694, 12.79], [4.212, 3.417, 13.538], [6.05, 4.673, 8.972], [5.784, 2.989, 13.652], [5.438, 9.182, 6.8], [8.047, 7.608, 6.521], [8.058, 1.578, 7.167], [3.306, 2.502, 11.206], [4.542, 8.207, 10.475], [2.16, 9.079, 7.933], [0.265, 2.458, 6.972], [9.608, 6.411, 8.755], [4.755, 3.789, 8.524], [7.018, 3.873, 9.985], [2.029, 8.535, 11.89], [0.874, 9.676, 11.54], [3.973, 8.956, 6.125], [7.889, 1.868, 11.508], [6.451, 1.424, 7.044], [6.585, 3.874, 12.557], [2.321, 6.326, 13.38], [10.213, 9.863, 7.603], [9.594, 5.834, 11.917], [3.97, 1.357, 15.863], [1.187, 9.284, 5.525], [5.551, 6.022, 9.676], [1.362, 5.062, 13.754], [9.506, 5.06, 7.857], [9.06, 6.21, 10.24], [2.035, 6.897, 11.878], [5.422, 9.258, 8.443], [1.712, 4.614, 7.582], [3.032, 2.526, 6.85], [6.487, 8.022, 6.394], [5.645, 2.652, 6.332], [4.092, 6.834, 9.85], [9.346, 2.083, 6.306], [3.34, 6.514, 8.423], [2.411, 8.58, 6.397], [6.914, 4.845, 7.591], [6.293, 3.297, 15.117], [8.411, 7.38, 8.13], [0.25, 9.298, 10.069], [1.545, 0.604, 11.131], [2.541, 1.477, 10.212], [0.404, 7.352, 8.526], [8.251, 6.157, 5.807], [1.647, 2.975, 7.605], [6.047, 0.08, 6.241], [6.881, 0.692, 12.031], [5.942, 1.275, 8.577], [7.666, 3.5, 11.415], [10.173, 9.781, 5.982], [5.163, 0.099, 9.388], [8.738, 3.546, 5.822], [3.624, 0.486, 9.532], [0.667, 8.96, 8.547], [9.042, 4.262, 11.724], [10.358, 9.767, 12.773], [1.703, 3.755, 12.868], [2.486, 1.28, 19.793], [2.966, 3.806, 22.752], [9.963, 3.8, 22.758], [1.214, -0.335, 22.46], [1.22, 6.39, 23.853], [8.259, 8.216, 19.865], [6.452, 8.947, 20.659], [8.218, 4.916, 22.473], [8.273, 1.511, 20.164], [8.218, -0.334, 22.467], [6.469, 5.246, 24.284], [1.199, 2.387, 22.269], [4.716, 1.137, 23.853], [9.821, 3.791, 20.641], [2.964, -0.003, 24.27], [4.315, 2.752, 18.25], [6.463, 2.434, 24.238], [2.936, 9.272, 20.686], [2.975, 7.69, 24.216], [4.734, 7.639, 22.265], [1.211, 1.138, 23.852], [6.398, 4.678, 17.495], [4.724, 6.392, 23.852], [8.835, 5.185, 17.791], [9.97, 7.687, 24.23], [10.278, 5.374, 13.536], [2.97, 5.25, 24.276], [2.958, 2.437, 24.219], [6.47, 9.052, 22.748], [1.153, -0.185, 20.233], [9.966, -0.008, 24.278], [4.719, -0.334, 22.458], [6.474, 7.688, 24.228], [8.277, 4.844, 19.735], [7.584, 3.216, 16.767], [6.469, 3.801, 22.761], [6.533, 3.891, 20.602], [4.102, 8.116, 17.434], [8.607, 8.104, 17.864], [0.776, 8.94, 16.521], [6.461, -0.008, 24.276], [7.358, 1.26, 16.732], [3.034, 3.684, 20.67], [8.214, 1.138, 23.86], [5.855, 1.157, 20.177], [9.965, 9.051, 22.751], [10.518, 7.667, 15.016], [9.973, 5.244, 24.282], [4.724, 2.388, 22.272], [0.661, 6.956, 17.433], [4.722, 4.914, 22.468], [7.648, 9.864, 17.085], [3.169, 7.1, 18.809], [10.289, 1.309, 20.115], [9.231, 3.621, 15.7], [9.957, 2.435, 24.236], [8.212, 2.385, 22.275], [2.968, 9.056, 22.745], [10.073, 9.015, 20.649], [1.216, 4.913, 22.467], [4.849, -0.561, 20.135], [9.392, 9.822, 15.85], [1.192, 3.06, 19.893], [2.758, 8.607, 16.069], [8.16, 6.581, 15.557], [1.321, 0.341, 16.134], [4.828, 2.928, 20.113], [6.115, 8.618, 17.843], [1.214, 7.637, 22.267], [8.222, 6.392, 23.86], [6.978, 6.643, 17.317], [8.224, 7.636, 22.27], [5.126, 6.75, 16.437], [0.594, 6.345, 11.436], [9.622, 6.521, 20.041], [1.485, 4.754, 15.332], [7.134, 6.523, 19.42], [3.978, 9.966, 14.126], [2.484, 1.363, 13.5], [5.897, 1.405, 13.144], [4.086, -0.477, 18.302], [4.069, 4.449, 16.288], [8.698, 8.515, 14.186], [8.131, -0.172, 19.134], [7.013, 9.061, 15.243], [1.146, 9.345, 18.502], [10.022, 5.626, 16.087], [2.845, 1.242, 17.456], [10.52, 1.628, 14.381], [8.592, 7.001, 12.558], [8.14, 2.862, 18.788], [1.288, 5.037, 19.325], [7.133, 8.062, 10.563], [1.172, 6.965, 19.591]]}, "run_times": ["melt and quench of 2 cells with the learned potential PET-MAD, 64 runs (166 atoms): 2,533 to 7,048 s each on 4 vCPUs (AMD EPYC, Intel Xeon).", "r²SCAN relaxation, 128 runs (166 atoms): 292 to 1,799 s each on 16 vCPUs (AMD EPYC, Intel Xeon).", "HSE06 single point, 4 runs (166 atoms): 450 to 884 s each on 16 vCPUs (AMD EPYC, Intel Xeon)."]}